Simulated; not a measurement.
{"what": "The passage of one Zn atom through monolayer 1T-HfSe₂ with no defect.", "series": ["Metals through monolayer 1T-HfSe₂ with no defect (the metal changes)", "Zn through openings in monolayer 1T-HfSe₂ (the opening changes)", "Zn through sheets with no defect (the sheet changes)"], "method": "Plane-wave PAW DFT in our DFT code, with a smooth cutoff about 450 eV, Gaussian smearing of 0.01 eV, a dipole correction and a search for lower electronic states at each minimum and top. Structures, and every value that names no other method, are from r²SCAN+rVV10 on Γ alone, at its own lattice constant. The values of HSE06+rVV10, rev-vdW-DF2, RPBE are single points at those structures, and not their own minima or saddles. HSE06's rVV10 has our DFT code's own fitted damping. RPBE has no dispersion. Each value under energies includes the change that r²SCAN+rVV10 gave on a Γ-centred 3×3 k-mesh. The periodic cell is neutral, with one guest, and the sheet free-standing, with no substrate, metal film or field. Energies are static, with no zero-point or thermal terms, and with collinear spin and no spin–orbit coupling.", "search": "The learned potential PET-MAD-S 1.6 proposed the structures: it dropped the atom on up to ten spots of each face (or of one, where they're alike) and put it at 16 random places in the sheet, all within 2.5 Å of the cell's middle, and relaxed 8 ways through, of which 1 had its minima relaxed in DFT. The minima and tops given here were then relaxed in r²SCAN+rVV10, with every atom free and the cell fixed, the tops by a climbing elastic band. The atom was also dropped on any of the usual sites that those lacked in r²SCAN+rVV10 itself. The path is the lowest over all those hops, which may be joined through copies by symmetry. Hops that looked far lower than the highest weren't climbed. No path was tried on which the atom stays behind in place of one of the sheet's, so a lower route may exist.", "lab_check": "The barriers are unchecked, as we found no measured one for a metal's passage through a known opening. Against related measurements, mostly on supported sheets or bulk crystals, r²SCAN+rVV10 missed two of our marks. Taking a top under the free atom's energy plus 0.3 eV as passable, it gave 4 of 5 reported outcomes (3 of them inferred with DFT's help), but not the only one that was blocked, Au at bilayer silica. For K on graphene it gave a binding 46% (0.46 eV) stronger, and a height just over 7% lower, than those on graphite, against marks of 25% and 7%. It met our marks on 6 bond lengths in graphene's holes (1.2% off on average; 4 are EXAFS fits of N-doped carbon powders) and on adatoms' sites and magnetism (5 of 6 right, but not Co's site).", "known_errors": "The search can miss a lower path or minimum. A second one, with other random starts and twice the effort, moved 5 of 58 random cases' barriers by over 0.1 eV: one down by 0.4 eV (53%), and four up by 8 to 14%. Another learned potential led DFT to a barrier over 0.1 eV lower in 2 of 27 (by 4 to 5%), and to such a deeper minimum in 1 of 28 (by 7% of its binding). Cells about twice as large moved 10 barriers by 0.05 eV on average (1.5% of their mean, but 45% of the smallest), and their binding energies by up to 7%, though the cases that depend most on the k-mesh weren't among them. In 4 cases VASP, on the same structures, differed by up to 0.02 eV in the barrier (at most 8%) and up to 0.13 eV in the binding energy (29% of that one).", "definitions": "A minimum counts if the guest has pulled none of the sheet's atoms from its place, or else only where no other was found. A landing is the lowest such one that an atom dropped from that side relaxed into, which can lie within the sheet, or at which the proposed paths stopped at over 2.1 Å from the middle on that side, if the way from there has the same top. A barrier is the path's top over that landing, so it leaves out the energy to get away again afterwards. The binding energy is the free atom's and the empty sheet's, less that of the deepest minimum that counts, which needn't lie on the path. A height is over the sheet's middle plane, as that lies about the atom. The solid metal is hcp Zn.", "doubts": ["Some of these results are doubtful; see the notes after them."], "empty_sheet": {"cell": "Hf16Se32", "unstrained_lattice_constant_A": 3.755, "faces_are_alike": true, "widest_straight_channel_radius_to_the_nuclei_A": 1.24, "cell_moment_muB": {"r²SCAN+rVV10": 0.0, "HSE06+rVV10": 0.0, "rev-vdW-DF2": 0.0, "RPBE": 0.0}, "highest_filled_and_lowest_empty_level_from_the_upper_vacuum_eV": {"r²SCAN+rVV10": [-5.88, -4.96], "HSE06+rVV10": [-6.13, -4.84]}}, "free_atom_moment_muB": {"r²SCAN+rVV10": 0.0, "HSE06+rVV10": 0.0, "rev-vdW-DF2": 0.0, "RPBE": 0.0}, "energies": {"barrier_from_above_eV": {"r²SCAN+rVV10": 2.65, "HSE06+rVV10": 2.82, "rev-vdW-DF2": 2.55, "RPBE": 2.77}, "binding_energy_eV": {"r²SCAN+rVV10": 0.2, "HSE06+rVV10": 0.23, "rev-vdW-DF2": 0.16, "RPBE": -0.13}, "top_over_the_free_atom_eV": {"r²SCAN+rVV10": 2.45, "HSE06+rVV10": 2.6, "rev-vdW-DF2": 2.39, "RPBE": 2.9}, "deepest_minimum_over_the_solid_metal_eV": {"r²SCAN+rVV10": 1.48}, "top_over_the_solid_metal_eV": {"r²SCAN+rVV10": 4.13}}, "agreement": {"barrier_from_above": "The 4 functionals span 0.27 eV (10% of r²SCAN+rVV10's value), and agree on the sign.", "binding_energy": "The 4 functionals span 0.36 eV (180% of r²SCAN+rVV10's value), and differ in sign.", "top_over_the_free_atom": "The 4 functionals span 0.51 eV (21% of r²SCAN+rVV10's value), and agree on the sign."}, "rates": {"about": "log₁₀ of the passages a second of an atom at the upper landing, by Arrhenius's law with an assumed, and not calculated, attempt frequency of 10¹³ per second. It leaves out getting away on the far side, and the atom's leaving by easier ways.", "at_100_C": {"r²SCAN+rVV10": -22.8, "HSE06+rVV10": -25.1, "rev-vdW-DF2": -21.4, "RPBE": -24.4, "spread_in_decades": 3.6}, "at_400_C": {"r²SCAN+rVV10": -6.8, "HSE06+rVV10": -8.1, "rev-vdW-DF2": -6.1, "RPBE": -7.7, "spread_in_decades": 2.0}}, "landing_from_above": {"height_A": 4.04, "nearest_neighbours_A": {"Se": [3.27, 3.28, 3.29]}, "guest_hirshfeld_moment_muB": 0.0, "guest_bader_charge_e": 0.1, "largest_move_of_a_sheet_atom_A": 0.02, "cell_moment_muB": {"r²SCAN+rVV10": 0.0, "HSE06+rVV10": 0.0, "rev-vdW-DF2": 0.0, "RPBE": 0.0}, "highest_filled_and_lowest_empty_level_from_the_upper_vacuum_eV": {"r²SCAN+rVV10": [-5.78, -4.97], "HSE06+rVV10": [-5.87, -4.83]}}, "top_of_the_path": {"height_A": 0.22, "nearest_neighbours_A": {"Se": [2.24, 2.48, 2.48], "Hf": [2.56, 2.81, 2.82]}, "guest_hirshfeld_moment_muB": 0.0, "guest_bader_charge_e": 0.48, "sheet_bonds_opened": ["Hf–Se from 2.67 to 4.65 Å"], "largest_move_of_a_sheet_atom_A": 1.09, "cell_moment_muB": {"r²SCAN+rVV10": 0.0, "HSE06+rVV10": 0.0, "rev-vdW-DF2": 0.0, "RPBE": 0.0}, "about_the_moments": "On the finer k-mesh r²SCAN+rVV10 gives the cell 0.22 μB, so these moments, and the splitting of any levels, come partly from the coarser one.", "highest_filled_and_lowest_empty_level_from_the_upper_vacuum_eV": {"r²SCAN+rVV10": [-5.06, -4.92], "HSE06+rVV10": [-5.12, -4.81]}, "energy_of_bending_the_sheet_alone_eV": 3.18}, "path": {"about": "From above to below, in r²SCAN+rVV10, without the finer mesh. Energies count from the landing from above, and the images' include the smearing's entropy.", "steps": [{"minimum_eV": 0.0, "height_A": 4.04, "nearest_neighbours_A": {"Se": [3.27, 3.28, 3.29]}}, {"hop": "climbed", "top_eV": 0.23, "images_height_A": [4.04, 3.57, 3.07, 2.53, 1.97], "images_eV": [0.0, 0.04, 0.13, 0.23, 0.16], "images_cell_moment_muB": [0.0, 0.0, 0.0, 2.0, 0.0]}, {"minimum_eV": 0.16, "height_A": 1.97, "nearest_neighbours_A": {"Se": [2.32, 2.32, 2.32], "Hf": [3.06, 3.08, 3.08]}}, {"hop": "climbed", "top_eV": 1.96, "images_height_A": [1.97, 2.16, 2.45, 2.18, 1.29, 0.22, -0.97, -1.42, -1.97], "images_eV": [0.16, 0.62, 0.43, 0.48, 1.21, 1.96, 0.98, 0.42, 0.16], "images_cell_moment_muB": [0.0, 0.0, 0.0, 0.0, 0.0, 0.0, 0.0, 0.0, 0.0], "its_dips_relaxed": [{"minimum_eV": 0.26, "height_A": 2.67, "nearest_neighbours_A": {"Se": [2.37, 2.37, 2.37], "Hf": [2.83]}}]}, {"minimum_eV": 0.16, "height_A": -1.97, "nearest_neighbours_A": {"Se": [2.32, 2.32, 2.32], "Hf": [3.06, 3.08, 3.08]}}, {"hop": "a copy of another by symmetry", "top_eV": 0.23, "images_height_A": [-1.97, -2.53, -3.07, -3.57, -4.04], "images_eV": [0.16, 0.23, 0.13, 0.04, 0.0], "images_cell_moment_muB": [0.0, 2.0, 0.0, 0.0, 0.0]}, {"minimum_eV": 0.0, "height_A": -4.04, "nearest_neighbours_A": {"Se": [3.27, 3.28, 3.29]}}]}, "structures": {"about": "Cartesian positions in Å, from r²SCAN+rVV10, of the guest and of 24 of the sheet's atoms about its way.", "cell": [[15.019, 0.0, 0.0], [-7.51, 13.007, 0.0], [0.0, 0.0, 17.0]], "empty": ["Hf -0.94 1.63 0.00", "Se 0.94 0.54 1.56", "Se -0.94 -0.54 -1.55", "Se -0.94 3.79 1.56", "Se -2.82 2.71 -1.56", "Hf 2.82 -4.88 0.00", "Hf 0.94 -1.63 0.00", "Se 2.82 -2.71 1.55", "Se 0.94 -3.79 -1.56", "Hf 2.81 1.63 0.00", "Se 4.69 0.54 1.56", "Se 2.82 -0.54 -1.56", "Hf 0.94 4.88 0.00", "Se 2.82 3.79 1.55", "Se 0.94 2.71 -1.56", "Hf 4.69 -1.62 0.00", "Se 4.69 2.71 -1.56", "Hf -4.69 1.62 0.00", "Se -2.82 0.54 1.56", "Se -4.69 -0.54 -1.56", "Hf -0.94 -4.88 0.00", "Hf -2.82 -1.62 0.00", "Se -0.94 -2.71 1.56", "Se -2.82 -3.79 -1.55"], "landing_from_above": ["Zn -0.95 -0.54 4.03", "Hf -0.94 1.63 -0.02", "Se 0.93 0.54 1.55", "Se -0.94 -0.54 -1.57", "Se -0.94 3.78 1.55", "Se -2.82 2.72 -1.56", "Hf 2.82 -4.87 0.00", "Hf 0.93 -1.63 -0.02", "Se 2.81 -2.71 1.55", "Se 0.94 -3.80 -1.56", "Hf 2.81 1.62 0.01", "Se 4.69 0.54 1.56", "Se 2.83 -0.54 -1.56", "Hf 0.94 4.88 0.00", "Se 2.82 3.79 1.56", "Se 0.94 2.71 -1.56", "Hf 4.69 -1.62 0.00", "Se 4.69 2.71 -1.55", "Hf -4.69 1.62 0.00", "Se -2.81 0.53 1.55", "Se -4.70 -0.54 -1.56", "Hf -0.94 -4.88 0.01", "Hf -2.82 -1.62 -0.02", "Se -0.94 -2.70 1.55", "Se -2.82 -3.80 -1.56"], "top_of_the_path": ["Zn 0.94 -0.07 0.36", "Hf -1.03 1.94 0.42", "Se 0.94 1.17 2.22", "Se -0.81 -0.39 -1.37", "Se -0.98 4.11 1.77", "Se -2.74 2.69 -1.43", "Hf 2.89 -5.08 -0.20", "Hf 0.94 -2.35 -0.81", "Se 2.62 -2.80 1.17", "Se 0.94 -4.39 -2.15", "Hf 2.91 1.94 0.42", "Se 4.69 0.45 1.65", "Se 2.69 -0.39 -1.37", "Hf 0.94 5.01 0.10", "Se 2.86 4.11 1.77", "Se 0.94 2.74 -1.24", "Hf 4.71 -1.68 -0.02", "Se 4.62 2.69 -1.43", "Hf -4.67 1.62 0.11", "Se -2.81 0.45 1.65", "Se -4.66 -0.52 -1.55", "Hf -1.01 -5.08 -0.20", "Hf -2.84 -1.68 -0.02", "Se -0.74 -2.80 1.17", "Se -2.84 -3.76 -1.69"]}, "notes_on_the_results": {"doubts": ["The finer k-mesh moved r²SCAN+rVV10's barrier from 1.96 to 2.65 eV, so it probably depends on the cell's size too."]}, "run_times": ["relaxation with r²SCAN+rVV10 in our DFT code (3 atoms): 8 s on 8 vCPUs (AMD EPYC).", "starting structures, relaxed by the learned potential PET-MAD-S 1.6 (48 atoms): 27 s on 4 vCPUs (AMD EPYC).", "r²SCAN+rVV10 relaxations in our DFT code, with searches for lower electronic states, 8 runs (48 to 49 atoms): 54 to 1,212 s each on 16 vCPUs (AMD EPYC, AMD EPYC 9755, Intel Xeon).", "a search for resting places and paths, by the learned potential PET-MAD-S 1.6 (49 atoms): 218 s on 8 vCPUs (Intel Xeon).", "r²SCAN+rVV10 climbing elastic band in our DFT code, with a search for lower electronic states at its top, 2 runs (49 atoms): 3,286 to 8,396 s each on 16 vCPUs (Intel Xeon).", "single points in our DFT code, with searches for lower electronic states, by r²SCAN+rVV10, rev-vdW-DF2, RPBE, 4 runs (1 to 49 atoms): 27 to 1,692 s each on 16 vCPUs (AMD EPYC, Intel Xeon).", "HSE06+rVV10 single point in our DFT code, started from r²SCAN+rVV10's, with searches for lower electronic states, 2 runs (49 atoms): 30 to 53 s each on one H100.", "single points in our DFT code, with searches for lower electronic states, by r²SCAN+rVV10 (48 atoms): 104 s on 16 vCPUs (AMD EPYC).", "HSE06+rVV10 single point in our DFT code, started from r²SCAN+rVV10's, with searches for lower electronic states, 2 runs (1 to 48 atoms): 12 to 27 s each on one H200.", "r²SCAN+rVV10 relaxation of the solid metal in our DFT code (2 atoms): 20 s on 8 vCPUs (AMD EPYC)."]}